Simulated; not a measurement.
{"formula": "SrCaPd", "space_group": "P2_1/c", "property": "relaxed structure and formation energy", "method": {"name": "r²SCAN", "program": "dft", "known_error": "On alloys and other crystals with few anions or none in our tests, it missed measured formation enthalpies by 0.05 eV per atom and volumes by 1.5% on average. Its competing phases and elements may have used any of our builds. Put on one zero, their energies agreed within 0.13 meV per atom in nine of ten, but about one magnetic run in fifty ended in another state."}, "notes": ["A learned potential took the relaxation's first steps, and DFT finished it. No distortion of lower symmetry was looked for, except any that an order of spins or orbitals brings, so the crystal may be unstable against one.", "The hull is built from a list of measured and predicted phases of these elements, in the same method. Most of those were relaxed by a learned potential and then loosely by DFT, which in a few left the potential's cell as it was.", "In our tests the cohesive energies of 22 transition metals missed by 0.4 eV per atom on average, and a compound carries its elements' errors in proportion.", "The states at the Fermi level are averaged over about 0.1 eV.", "The formation energy is relative to fcc Sr (ferromagnetic in r²SCAN, unlike the real metal; the moments lower that metal by about 8 meV per Sr atom), fcc Ca and fcc Pd (ferromagnetic in r²SCAN, unlike the real metal; the moments lower that metal by about 10 meV per Pd atom)."], "caution": "Some of these results are doubtful; see the notes after them.", "values": {"formation_energy_eV_per_atom": -0.48, "energy_above_hull_meV_per_atom": 25, "cohesive_energy_eV_per_atom": 3.14, "band_gap_eV": 0.0, "states_at_fermi_level_per_eV_per_atom": 0.48, "unenhanced_sommerfeld_coefficient_mJ_per_K2_per_mol_of_atoms": 1.13, "density_g_per_cm3": 4.08, "volume_Å3_per_atom": 31.76, "magnetic_order": "none", "dimensions_of_bonding": 3, "is_polar": false, "nearest_neighbours_Å": {"Pd–Pd": 2.85, "Ca–Pd": 2.92, "Sr–Pd": 3.12}, "neighbours": {"Sr": "5 Pd (4 at 3.12 to 3.35 and 1 at 4.01 Å), 6 Ca at 3.87 to 4.19 Å and 3 Sr (2 at 3.89 and 1 at 3.98 Å)", "Ca": "3 Pd (1 at 2.92, 1 at 2.95 and 1 at 3.27 Å), 3 Ca (1 at 3.61 and 2 at 3.77 Å) and 6 Sr at 3.87 to 4.19 Å [2 more Ca at 4.18 Å]", "Pd": "1 Pd at 2.85 Å, 3 Ca (1 at 2.92, 1 at 2.95 and 1 at 3.27 Å) and 5 Sr (4 at 3.12 to 3.35 and 1 at 4.01 Å)"}, "lowest_mixture_of_other_formulas": [{"formula": "Sr7Pd3", "space_group": "Pnma", "share_of_atoms": 0.476, "formation_energy_eV_per_atom": -0.425, "structure_is_by_analogy": true}, {"formula": "Ca3Pd2", "space_group": "R-3", "share_of_atoms": 0.333, "formation_energy_eV_per_atom": -0.621, "structure_is_from": "the Materials Project"}, {"formula": "Ca7Pd3", "space_group": "Pnma", "share_of_atoms": 0.191, "formation_energy_eV_per_atom": -0.503, "structure_is_by_analogy": true}], "energy_above_that_mixture_meV_per_atom": 25}, "structure": {"cell": {"a": 7.544, "b": 6.649, "c": 8.019, "beta": 108.66}, "sites": [["Sr", "4e", 0.1228, 0.1445, 0.3492], ["Ca", "4e", 0.419, 0.6623, 0.31], ["Pd", "4e", 0.1835, 0.5765, 0.5284]], "relaxed_in": "r²SCAN", "before_relaxation": {"source": "a calculated one from the Alexandria database", "space_group": "P2_1/c", "cell": {"a": 7.569, "b": 6.563, "c": 8.108, "beta": 108.96}, "sites": [["Sr", "4e", 0.1269, 0.1377, 0.3525], ["Ca", "4e", 0.42, 0.6543, 0.3077], ["Pd", "4e", 0.1843, 0.5833, 0.5266]]}}, "notes_on_the_results": {"notes": ["Learned potentials relaxed some other structures of this formula and put them higher, and DFT didn't calculate them, so one may still be lower. The nearest is in space group Pnma, and is estimated to lie about 55 meV per atom higher.", "The relaxed crystal is itself among the listed phases, one from Alexandria.", "No lower state came from starting with parallel spins. The first, coarse run had moments, which died in the relaxation."]}, "run_times": {"relaxation_and_ground_state": ["The learned potential PET-MAD, first guess at the structure, which DFT may not use (12 atoms): 15 s on 4 vCPUs (AMD EPYC).", "r²SCAN single point, 5 runs (12 atoms): from 16 s (90 k-points, light settings) to 47 s (90 k-points, spin-polarised, light settings) on 4 vCPUs, summing to 2.3 min.", "r²SCAN relaxation (12 atoms, 96 k-points, spin-polarised, 4 steps): 5 s on one H100 GPU.", "r²SCAN single point with band energies (12 atoms, 120 k-points, bands at 191 k-points): 38 s on 4 vCPUs (AMD EPYC 9R45).", "Together these used 13 vCPU-minutes and 5 s of an H100."]}}